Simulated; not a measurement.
{"formula": "CaFe2As2", "space_group": "I4/mmm", "property": "surface energy and work function", "of": {"face": "(0 0 1)", "terminations": ["Ca, with As at 1.63 Å beneath it as cut", "As, with 2 Fe at 1.43 Å beneath it as cut"]}, "method": {"name": "r²SCAN on a slab", "program": "dft", "known_error": "In our r²SCAN tests on four faces of Fe and Ni, work functions were 0.25 to 1.0 eV too low, and Fe's mean surface energy matched measurement; other magnets' are untested."}, "notes": ["The slab was started in the crystal's magnetic order, and no other was tried at the face.", "The surface stress is rough: in our test on one face of a metal, it went from 0.8 to 1.9 N/m with the mesh and the thickness.", "The moments are sizes, for each element's outermost atoms, however deep those lie. Each is within a sphere whose radius is about 0.4 of its atom's shortest bond, so a change in that bond at the face changes the value by that alone.", "The cut breaks 26.4 Ca–As (3.15 to 3.25 Å) bonds per nm², for the two new faces together.", "The slab's two sides differ, so its energy and stress are their means, and any pair of numbers is in the order of the terminations.", "The slab is bare and stoichiometric. A learned potential (PET-OMat) chose its cut and starting positions, from which r²SCAN relaxed it, with its middle held. A reconstruction may have been missed, and no other thickness was tried.", "The remaining notes are on the crystal's structure and ground state.", "r²SCAN puts the magnetic metals Cr, Fe and Co too low in energy beside many of their compounds, so one that has been made can seem unstable, most of all where that element is among its competing phases.", "In square sheets of Fe in tetrahedra, r²SCAN gives moments that are too large, and often a gap. Real crystals with such sheets are mostly metals, with smaller moments or, as in FeSe and LiFeAs, no magnetic order.", "r²SCAN can give a metal moments that are too large, or that the real one lacks, and can choose the wrong order."], "caution": "The crystal's structure or ground state is in some doubt; see the notes after the results.", "values": {"mean_surface_energy_J_per_m2": 0.99, "work_function_eV": [2.91, 5.45], "mean_tensile_surface_stress_averaged_over_directions_N_per_m": 0.1, "outer_atoms_move_out_from_slab_middle_A": [{"Ca": -0.48}, {"As": -0.02}], "moment_within_spheres_of_topmost_atoms_μB": [{"Fe": 2.77}, {"Fe": 2.85}], "their_moment_within_spheres_in_the_crystal_μB": [{"Fe": 2.8}, {"Fe": 2.8}]}, "measured": ["Measured: work function 2.7 eV (122-type iron arsenide, (001) face, photoemission spectroscopy)."], "structure": {"cell": {"a": 3.896, "c": 12.245}, "sites": [["Ca", "2a", 0, 0, 0], ["Fe", "4d", 0, 0.5, 0.25], ["As", "4e", 0, 0, 0.3672]], "relaxed_in": "r²SCAN", "starting_structure": "a calculated one from the Materials Project", "slab": {"atoms": 30, "thickness_A": 18.4, "surface_cell": {"a": 5.62, "b": 5.4, "gamma": 90.0}}}, "ground_state": {"method": "r²SCAN", "program": "dft", "energy_above_hull_meV_per_atom": 7, "magnetic_order": "antiferromagnetic"}, "notes_on_the_results": {"notes": ["Another cut of this face gives 0.61 J/m².", "The remaining notes are on the crystal's structure and ground state.", "In its magnetic order, a distortion strains the crystal by up to 2.1%, which is averaged out in the structure that is given."]}, "run_times": {"this_property": ["The learned potential PET-OMat, first guess at the structure, which DFT may not use (10 atoms): 10 s on 4 vCPUs (AMD EPYC).", "The learned potential PET-OMat, screening and relaxations of candidate slabs, 4 runs: from 8 s (at most 97 atoms) to 3.4 min (at most 96 atoms, 12 faces) on 16 vCPUs (AMD EPYC), summing to 5.4 min.", "r²SCAN relaxation in a fixed cell, 5 runs (spin-polarised, cell with vacuum): from 70 s (30 atoms, 49 k-points, 5 steps) to 25 min (60 atoms, 18 k-points, 16 steps) on 16 vCPUs (AMD EPYC), summing to 33 min.", "r²SCAN single point, 9 runs (spin-polarised): from 48 s (10 atoms, 1,210 k-points) to 9.0 min (60 atoms, 36 k-points, cell with vacuum) on 16 vCPUs (AMD EPYC), summing to 25 min.", "Together these used 17 vCPU-hours.", "These runs were for 5 cuts of its faces together."]}}